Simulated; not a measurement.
{"formula": "Na2MgZnBi2", "space_group": "Ibam", "property": "relaxed structure and formation energy", "method": {"name": "r²SCAN+rVV10", "program": "dft"}, "notes": ["A learned potential took the relaxation's first steps, and DFT finished it. No distortion of lower symmetry was looked for, except any that an order of spins or orbitals brings, so the crystal may be unstable against one.", "The hull is built from a list of measured and predicted phases of these elements, in the same method. Most of those were relaxed by a learned potential and then loosely by DFT, which in a few left the potential's cell as it was.", "Without spin–orbit coupling, which lowers free atoms of Tl, Pb, Bi and Po, the cohesive energy is too high.", "The formation energy is relative to bcc Na, hcp Mg, hcp Zn and rhombohedral Bi.", "Our list of phases has no other structure of this formula, so none was compared.", "Without spin–orbit coupling, the gap in r²SCAN+rVV10 of a compound of Pb, Bi or Po can be far wider than the real one, as it is in PbTe and Bi₂Te₃.", "With spin–orbit coupling a gap in r²SCAN+rVV10 is usually too narrow, so it needn't be nearer the real one than the gap without."], "caution": "Some of these results are doubtful; see the notes after them.", "structure": {"cell": {"a": 6.389, "b": 15.318, "c": 6.576}, "sites": [["Na", "8j", 0.2471, 0.327, 0], ["Mg", "4a", 0, 0, 0.25], ["Zn", "4b", 0.5, 0, 0.25], ["Bi", "8j", 0.2402, 0.6155, 0]], "relaxed_in": "r²SCAN+rVV10", "before_relaxation": {"source": "a calculated one from the Alexandria database", "space_group": "Ibam", "cell": {"a": 6.47, "b": 15.639, "c": 6.682}, "sites": [["Na", "8j", 0.2492, 0.3279, 0], ["Mg", "4a", 0, 0, 0.25], ["Zn", "4b", 0.5, 0, 0.25], ["Bi", "8j", 0.2407, 0.6158, 0]]}}, "values": {"formation_energy_eV_per_atom": -0.389, "energy_above_hull_meV_per_atom": 9, "cohesive_energy_eV_per_atom": 2.2, "band_gap_eV": 0.41, "gap_is_direct": false, "least_direct_gap_eV": 0.45, "density_g_per_cm3": 5.71, "volume_Å3_per_atom": 26.82, "magnetic_order": "none", "formation_energy_with_spin_orbit_eV_per_atom": -0.368, "band_gap_with_spin_orbit_eV": 0.0, "states_at_fermi_level_with_spin_orbit_per_eV_per_atom": null, "dimensions_of_bonding": 3, "is_polar": false, "nearest_neighbours_Å": {"Zn–Bi": 2.86, "Mg–Bi": 2.93, "Na–Bi": 3.24}, "neighbours": {"Na": "5 Bi (2 at 3.24, 1 at 3.39 and 2 at 3.40 Å), 2 Zn at 3.49 Å, 2 Mg at 3.51 Å and 4 Na (2 at 3.97 and 2 at 4.05 Å)", "Mg": "4 Bi at 2.93 Å, 2 Zn at 3.19 Å, 2 Mg at 3.29 Å and 4 Na at 3.51 Å", "Zn": "4 Bi at 2.86 Å, 2 Mg at 3.19 Å, 2 Zn at 3.29 Å and 4 Na at 3.49 Å", "Bi": "2 Zn at 2.86 Å, 2 Mg at 2.93 Å and 5 Na (2 at 3.24, 1 at 3.39 and 2 at 3.40 Å)"}, "lowest_mixture_of_other_formulas": [{"formula": "NaMgBi", "space_group": "P4/nmm", "share_of_atoms": 0.5, "formation_energy_eV_per_atom": -0.52, "structure_is_by_analogy": true}, {"formula": "NaZnBi", "space_group": "P6_3mc", "share_of_atoms": 0.5, "formation_energy_eV_per_atom": -0.276, "structure_is_from": "our own calculations"}], "energy_above_that_mixture_meV_per_atom": 9}, "notes_on_the_results": {"notes": ["The values with spin–orbit coupling rest on a further run, with no atom moved. All the others leave it out. In our tests on four compounds of Pb, formation energies lay 0.12 eV per atom below measured enthalpies on average without the coupling, and 0.03 below with it. Its states at the Fermi level have no value with spin–orbit coupling, since the mesh of k-points doesn't resolve so few.", "With a gap as narrow as this crystal's, r²SCAN+rVV10 can put the wrong valley lowest, as it does in Ge.", "No moments survive from a start with parallel spins.", "The band gap is indirect, from Γ to the zone-boundary point k = (0, 1, 0). The least direct gap lies at Γ. Here k is in the reciprocal axes of the conventional cell.", "With spin–orbit coupling it has no gap, as the valence and conduction bands overlap by at least 0.07 eV."], "on_the_method": {"known_error": "On compounds with a large volume per atom in our tests, it missed measured formation enthalpies by 0.06 eV per atom and volumes by 1.7% on average. Its competing phases and elements may have used any of our builds. Put on one zero, their energies agreed within 0.13 meV per atom in nine of ten, but about one magnetic run in fifty ended in another state."}}, "run_times": {"relaxation_and_ground_state": ["The learned potential PET-MAD, first guess at the structure, which DFT may not use (12 atoms): 11 s on 4 vCPUs (AMD EPYC).", "r²SCAN+rVV10 single point, 4 runs (12 atoms): from 8 s (36 k-points) to 16 s (32 k-points, spin-polarised) on 4 vCPUs, summing to 47 s.", "r²SCAN+rVV10 relaxation (12 atoms, 64 k-points, 5 steps): 10 s on 16 vCPUs (Intel Xeon).", "r²SCAN+rVV10 single point with band energies (12 atoms, 75 k-points, bands at 96 k-points): 7 s on 16 vCPUs (AMD EPYC).", "r²SCAN+rVV10 single point with band energies, 4 runs (12 atoms, 75 k-points): from 8 s (bands at 10 k-points) to 19 s (bands at 14 k-points) on 4 vCPUs, summing to 49 s.", "r²SCAN+rVV10+SOC single point with band energies (12 atoms, 36 k-points, bands at 9 k-points): 11 s on 16 vCPUs (Intel Xeon).", "r²SCAN+rVV10+SOC single point with density of states (12 atoms, 64 k-points, 512-point k-mesh for the density of states): 30 s on 16 vCPUs (Intel Xeon).", "Together these used 23 vCPU-minutes."]}}